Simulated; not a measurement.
{"series": "Wet etching by H₃PO₄, with 3 further water molecules: Si(GeH₃)–GeH₃, with H or OH on the centre", "what_changes": "the number of OH groups on the centre", "about": "These values are gathered from the members' own records, and the series may have further members that aren't given here. A pair of members is compared in the methods that have both. The methods disagree on it if two put it in opposite orders, each by more than any stated margin, and it's otherwise too close to tell if one is within that margin. Signs are counted likewise. A percentage is null where the mean size is within the margin. Agreement between methods doesn't show that they're right.", "quantities": [{"quantity": "the free-energy barrier at 25 °C, in kJ/mol, as the largest rise from the separate reactants, their complex or an intermediate", "methods_and_checks": ["Each cluster is a free molecule, whose name gives the bond that breaks after a dash, or as atoms 1 and 2 of its SMILES, and one step's rate isn't a film's etch rate. The functionals' values are def2-TZVPD single points by PySCF 2.15.1, in SMD water unless another continuum is named, on B3LYP-D4's structures, which a learned potential proposed, and with B3LYP-D4's vibrations. Any CCSD(T) is Psi4 1.11's DLPNO, with MP2's correction to the basis limit and ωB97M-V's solvation. The separate reactants are the cluster alone, and the etchant with its waters, each at 1 mol/L but for water, which is pure. Every method's barrier is along the path whose top is the lowest found by ωB97M-V, though it may start from a minimum beside that path, and every method's highest free energy is on that same path, which needn't be the lowest by the other methods. These calculations missed their check against measurements. ωB97M-V's barriers are 13 kJ/mol (17%) off on average for molecules in water, and order 49 of 53 clearly different pairs rightly, but its differences are about as far off as the measured ones are large. Against films' etch rates it's 27 kJ/mol (30%) off for Si, Ge and their compounds, and 44 (54%) too low for metals' oxides. It orders only 24 of 35 clear pairs of films rightly, and wrongly makes nitride faster than silica in dilute HF, and Ge slower than Si in H₂O₂."], "members": [{"member": "SiH₂(GeH₃)–GeH₃", "note": "Direct.", "ωB97M-V": 114.2, "PBE0-D3(BJ)": 118.6, "r²SCAN-D4": 115.8, "LC-ωPBE-D3(BJ)": 130.1, "ωB97M-V in C-PCM": 119.5}, {"member": "Si(GeH₃)(OH)₂–GeH₃", "note": "Associative.", "ωB97M-V": 79.7, "PBE0-D3(BJ)": 74.7, "r²SCAN-D4": 71.7, "LC-ωPBE-D3(BJ)": 94.4, "ωB97M-V in C-PCM": 76.4}], "agreement": {"margin": 4.0, "all methods": {"on_each_member's_sign": {"agree": 2, "disagree": 0}, "on_each_pair's_order": {"agree": 1, "disagree": 0}}, "PBE0-D3(BJ) against ωB97M-V": {"on_each_member's_sign": {"agree": 2, "disagree": 0}, "on_each_pair's_order": {"agree": 1, "disagree": 0}, "mean_difference": -0.3, "mean_absolute_difference_as_percent_of_the_mean_size": 4.8, "mean_absolute_difference_in_changes_between_members_as_percent_of_their_mean_size": 27.2}, "r²SCAN-D4 against ωB97M-V": {"on_each_member's_sign": {"agree": 2, "disagree": 0}, "on_each_pair's_order": {"agree": 1, "disagree": 0}, "mean_difference": -3.2, "mean_absolute_difference_as_percent_of_the_mean_size": 5.0, "mean_absolute_difference_in_changes_between_members_as_percent_of_their_mean_size": 27.8}, "LC-ωPBE-D3(BJ) against ωB97M-V": {"on_each_member's_sign": {"agree": 2, "disagree": 0}, "on_each_pair's_order": {"agree": 1, "disagree": 0}, "mean_difference": 15.3, "mean_absolute_difference_as_percent_of_the_mean_size": 15.8, "mean_absolute_difference_in_changes_between_members_as_percent_of_their_mean_size": 3.5}, "ωB97M-V in C-PCM against ωB97M-V": {"on_each_member's_sign": {"agree": 2, "disagree": 0}, "on_each_pair's_order": {"agree": 1, "disagree": 0}, "mean_difference": 1.0, "mean_absolute_difference_as_percent_of_the_mean_size": 4.4, "mean_absolute_difference_in_changes_between_members_as_percent_of_their_mean_size": 24.9}}}, {"quantity": "the path's highest free energy above the separate reactants at 25 °C, in kJ/mol", "methods_and_checks": ["Each cluster is a free molecule, whose name gives the bond that breaks after a dash, or as atoms 1 and 2 of its SMILES, and one step's rate isn't a film's etch rate. The functionals' values are def2-TZVPD single points by PySCF 2.15.1, in SMD water unless another continuum is named, on B3LYP-D4's structures, which a learned potential proposed, and with B3LYP-D4's vibrations. Any CCSD(T) is Psi4 1.11's DLPNO, with MP2's correction to the basis limit and ωB97M-V's solvation. The separate reactants are the cluster alone, and the etchant with its waters, each at 1 mol/L but for water, which is pure. Every method's barrier is along the path whose top is the lowest found by ωB97M-V, though it may start from a minimum beside that path, and every method's highest free energy is on that same path, which needn't be the lowest by the other methods. These calculations missed their check against measurements. ωB97M-V's barriers are 13 kJ/mol (17%) off on average for molecules in water, and order 49 of 53 clearly different pairs rightly, but its differences are about as far off as the measured ones are large. Against films' etch rates it's 27 kJ/mol (30%) off for Si, Ge and their compounds, and 44 (54%) too low for metals' oxides. It orders only 24 of 35 clear pairs of films rightly, and wrongly makes nitride faster than silica in dilute HF, and Ge slower than Si in H₂O₂."], "members": [{"member": "SiH₂(GeH₃)–GeH₃", "ωB97M-V": 114.2, "PBE0-D3(BJ)": 118.6, "r²SCAN-D4": 115.8, "LC-ωPBE-D3(BJ)": 130.1, "ωB97M-V in C-PCM": 119.5}, {"member": "Si(GeH₃)(OH)₂–GeH₃", "ωB97M-V": 79.7, "PBE0-D3(BJ)": 74.7, "r²SCAN-D4": 71.7, "LC-ωPBE-D3(BJ)": 94.4, "ωB97M-V in C-PCM": 76.4}], "agreement": {"margin": 4.0, "all methods": {"on_each_member's_sign": {"agree": 2, "disagree": 0}, "on_each_pair's_order": {"agree": 1, "disagree": 0}}, "PBE0-D3(BJ) against ωB97M-V": {"on_each_member's_sign": {"agree": 2, "disagree": 0}, "on_each_pair's_order": {"agree": 1, "disagree": 0}, "mean_difference": -0.3, "mean_absolute_difference_as_percent_of_the_mean_size": 4.8, "mean_absolute_difference_in_changes_between_members_as_percent_of_their_mean_size": 27.2}, "r²SCAN-D4 against ωB97M-V": {"on_each_member's_sign": {"agree": 2, "disagree": 0}, "on_each_pair's_order": {"agree": 1, "disagree": 0}, "mean_difference": -3.2, "mean_absolute_difference_as_percent_of_the_mean_size": 5.0, "mean_absolute_difference_in_changes_between_members_as_percent_of_their_mean_size": 27.8}, "LC-ωPBE-D3(BJ) against ωB97M-V": {"on_each_member's_sign": {"agree": 2, "disagree": 0}, "on_each_pair's_order": {"agree": 1, "disagree": 0}, "mean_difference": 15.3, "mean_absolute_difference_as_percent_of_the_mean_size": 15.8, "mean_absolute_difference_in_changes_between_members_as_percent_of_their_mean_size": 3.5}, "ωB97M-V in C-PCM against ωB97M-V": {"on_each_member's_sign": {"agree": 2, "disagree": 0}, "on_each_pair's_order": {"agree": 1, "disagree": 0}, "mean_difference": 1.0, "mean_absolute_difference_as_percent_of_the_mean_size": 4.4, "mean_absolute_difference_in_changes_between_members_as_percent_of_their_mean_size": 24.9}}}, {"quantity": "the free energy of the whole reaction with the neutral reagent, between separate molecules with no explicit water at 25 °C, in kJ/mol", "methods_and_checks": ["Each cluster is a free molecule, whose name gives the bond that breaks after a dash, or as atoms 1 and 2 of its SMILES, and one step's rate isn't a film's etch rate. The functionals' values are def2-TZVPD single points by PySCF 2.15.1, in SMD water unless another continuum is named, on B3LYP-D4's structures, which a learned potential proposed, and with B3LYP-D4's vibrations. Any CCSD(T) is Psi4 1.11's DLPNO, with MP2's correction to the basis limit and ωB97M-V's solvation. The separate reactants are the cluster alone, and the etchant with its waters, each at 1 mol/L but for water, which is pure.", "Against eight measured equilibria, ωB97M-V's net reactions are 28 kJ/mol (109%) too favourable for the four in which HF replaces a borate's OH, and 6 (47%) off on average for the rest."], "members": [{"member": "SiH₂(GeH₃)–GeH₃", "ωB97M-V": -55.8, "PBE0-D3(BJ)": -39.0, "r²SCAN-D4": -48.4, "LC-ωPBE-D3(BJ)": -50.1, "CCSD(T)": -52.4, "ωB97M-V in C-PCM": -57.3}, {"member": "Si(GeH₃)(OH)₂–GeH₃", "ωB97M-V": -107.0, "PBE0-D3(BJ)": -91.0, "r²SCAN-D4": -101.9, "LC-ωPBE-D3(BJ)": -100.4, "CCSD(T)": -104.2, "ωB97M-V in C-PCM": -111.5}], "agreement": {"margin": 4.0, "all methods": {"on_each_member's_sign": {"agree": 2, "disagree": 0}, "on_each_pair's_order": {"agree": 1, "disagree": 0}}, "PBE0-D3(BJ) against ωB97M-V": {"on_each_member's_sign": {"agree": 2, "disagree": 0}, "on_each_pair's_order": {"agree": 1, "disagree": 0}, "mean_difference": 16.4, "mean_absolute_difference_as_percent_of_the_mean_size": 20.1, "mean_absolute_difference_in_changes_between_members_as_percent_of_their_mean_size": 1.6}, "r²SCAN-D4 against ωB97M-V": {"on_each_member's_sign": {"agree": 2, "disagree": 0}, "on_each_pair's_order": {"agree": 1, "disagree": 0}, "mean_difference": 6.25, "mean_absolute_difference_as_percent_of_the_mean_size": 7.7, "mean_absolute_difference_in_changes_between_members_as_percent_of_their_mean_size": 4.5}, "LC-ωPBE-D3(BJ) against ωB97M-V": {"on_each_member's_sign": {"agree": 2, "disagree": 0}, "on_each_pair's_order": {"agree": 1, "disagree": 0}, "mean_difference": 6.15, "mean_absolute_difference_as_percent_of_the_mean_size": 7.6, "mean_absolute_difference_in_changes_between_members_as_percent_of_their_mean_size": 1.8}, "CCSD(T) against ωB97M-V": {"on_each_member's_sign": {"agree": 2, "disagree": 0}, "on_each_pair's_order": {"agree": 1, "disagree": 0}, "mean_difference": 3.1, "mean_absolute_difference_as_percent_of_the_mean_size": 3.8, "mean_absolute_difference_in_changes_between_members_as_percent_of_their_mean_size": 1.2}, "ωB97M-V in C-PCM against ωB97M-V": {"on_each_member's_sign": {"agree": 2, "disagree": 0}, "on_each_pair's_order": {"agree": 1, "disagree": 0}, "mean_difference": -3.0, "mean_absolute_difference_as_percent_of_the_mean_size": 3.7, "mean_absolute_difference_in_changes_between_members_as_percent_of_their_mean_size": 5.9}}}]}